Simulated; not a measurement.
{"formula": "SmCd", "space_group": "Pm-3m", "property": "electron–phonon coupling and superconductivity", "method": {"name": "An attempt at harmonic phonons and their coupling to the electrons by linear response in r²SCAN, without spin–orbit coupling, and then at the isotropic Eliashberg equations, with an assumed μ* of 0.13, the conventional value (arXiv:cond-mat/9604124), which we take at the phonons' root mean square energy", "program": "our DFT code", "known_error": "In our tests on 39 superconductors it gave 0.3 to 5.5 times the measured transition temperature, and typically 1.3 times, on 20 its λ was typically 1.5 times the value inferred from experiment, and a few metals that hardly superconduct, or don't, got transitions of up to 12 K, but no crystal in those tests has 4f moments."}, "notes": ["The remaining notes are on the crystal's structure and ground state.", "Sm is calculated as trivalent, with its 4f electrons held in the core, so their moment and levels are left out. Its PAW file is pslibrary's, regenerated with an added f projector that was set by agreement with VASP."], "caution": "The crystal's structure or ground state is in some doubt; see the notes after the results.", "values": {"electron_phonon_coupling_lambda": null, "superconducting_temperature_without_4f_moments_K": null}, "structure": {"cell": {"a": 3.792}, "sites": [["Sm", "1a", 0, 0, 0], ["Cd", "1b", 0.5, 0.5, 0.5]], "relaxed_in": "r²SCAN", "starting_structure": "a measured one from the Crystallography Open Database"}, "ground_state": {"method": "r²SCAN", "program": "our DFT code", "energy_above_hull_meV_per_atom": 0, "magnetic_order_without_4f_moments": "ferromagnetic"}, "notes_on_the_results": {"notes": ["No value is given. The ground state has moments, which a run in PBEsol didn't keep, and this calculation is of the crystal without them.", "Its Fermi surface has features that are too fine for the mesh. There were 5 runs, in which the phonons' mesh, the k-points and the Fermi surface's mesh stood for supercells of the following widths. At 16, 48 and 118 Å, the Fermi surface wasn't well resolved, and λ was 1.43. At 16, 48 and 161 Å, the Fermi surface wasn't well resolved, and λ was 1.44. At 16, 48 and 215 Å, the same happened. At 16, 48 and 279 Å, the Fermi surface wasn't well resolved, and λ was 1.45. At 16, 48 and 365 Å, the same happened. No larger mesh was tried, by our limits on a calculation's memory and time. The run's numbers follow all the same. They may be far off.", "Our DFT code relaxed the crystal again in r²SCAN, where its volume is 0.4% larger. Linear response gave its harmonic phonons and their coupling to the electrons, on a mesh that stands for a supercell 16 Å wide. The electrons' smearing of 0.4 eV, with which the phonons were calculated, can hide a weak charge-density wave. For the sums over the Fermi surface, the phonons and their coupling were interpolated onto a much denser mesh.", "Coupling: λ = 1.45, with 2.05 states per eV per atom at r²SCAN's Fermi level. The density of states is averaged over much less than 0.1 eV, and a mean over that range differs from it. The phonons that couple have a logarithmic mean of 6.2 meV and a root mean square of 8.6 meV, so λ⟨ω²⟩ = 107 meV². That product goes inversely as the mass of the atoms that move, so it weighs light atoms most, and compares the strength of scattering only between crystals of like masses. The highest phonon is 15.3 meV.", "Phonons under 5.7 meV give half of λ. By wavevector, the 22% of the zone that couples most strongly gives half. The three lowest of the 6 branches give 69%. By the atoms that move, Sm gives 0.67 and Cd gives 0.78.", "Transition: the isotropic Eliashberg equations give 7.6 K with an assumed repulsion of μ* = 0.13 at the phonons' root mean square energy, 8.7 K with 0.10 and 6.5 K with 0.16. McMillan's formula gives 7.2 K, and Allen and Dynes's 8.0 K.", "The anisotropic equations, which let the gap vary over the Fermi surface as it can in a clean crystal, and follow the density of states away from the Fermi level, give 8.1 K. At a quarter of that temperature, the middle 90% of the states at the Fermi level have gaps of 1.03 to 1.79 meV, a spread of 51% of their mean.", "The coupling makes the electrons 1 + λ = 2.45 times as heavy, and with that their heat capacity over the temperature is γ = 23.62 mJ/(mol K²) per formula unit. The bands alone give a plasma energy of E = 3.6 eV and a Fermi speed of v = 0.26 × 10⁶ m/s, in the mean over directions. Without defects, the London penetration depth is then ħc√(1 + λ)/E = 86 nm. Mitrović's fit gives a superconducting gap of Δ = 1.4 meV for the isotropic transition, and so a coherence length of ħv/(πΔ(1 + λ)) = 15.8 nm.", "With an eighth of the points on the mesh for the Fermi surface, λ comes out within 1%, and the transition within 0.1 K. The density of states on the mesh for the Fermi surface is 15% above the converged one, so λ is probably about as much too high. The figure that is given for the states at the Fermi level is the converged one, and not the mesh's. These numbers are from the run at 16, 48 and 365 Å. At q = (0.5, 0, 0) and q = (0.5, 0.5, 0) in the reciprocal axes of the cell that is given, where a distortion would double the primitive cell, the phonons are merely interpolated, so an instability there could be missed.", "Its λ is over 1.3, and one so large is often overstated. In our test, three compounds with one got about two to four times the λ that measurements give. The Fermi level lies on a narrow peak, where the density of states is 76% above its mean over about 0.2 eV either way. The smeared phonons don't feel that peak, and scattering would wash it out, so λ may be too high. The 4f moments of Sm, which would break the pairs and could remove any transition, are left out.", "The remaining notes are on the crystal's structure and ground state.", "DFT often gives a metal weak moments, outside its 4f shells, that the real one lacks, so this one's may not be real. In the real crystal, ordered 4f spins can induce such weak moments, and set their order."]}, "run_times": {"this_property": ["Our DFT code, r²SCAN single point (2 atoms, 256 k-points): 3 s on 4 vCPUs (AMD EPYC).", "Our DFT code, r²SCAN relaxation, 2 runs (2 atoms): 6 s (13×13×13 k-mesh, 4 steps) and 7 s (4,000 k-points, 2 steps) on 4 vCPUs (AMD EPYC).", "Our DFT code, r²SCAN DFPT electron–phonon coupling with its ground state, Boltzmann resistivity and Eliashberg equations, 3 runs (2 atoms, 1,458 k-points, 54-point q-mesh): from 4.0 min (54,000-point fine k- and q-mesh) to 6.3 min (128,000-point fine k- and q-mesh) on 16 vCPUs (AMD EPYC), summing to 15 min.", "Our DFT code, r²SCAN DFPT electron–phonon coupling with its ground state, Boltzmann resistivity and Eliashberg equations, 2 runs (2 atoms, 1,458 k-points, 54-point q-mesh): 4.6 min (281,216-point fine k- and q-mesh) and 30 min (628,864-point fine k- and q-mesh) on 60 vCPUs (AMD EPYC).", "Together these used 39 vCPU-hours."]}}